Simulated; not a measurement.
{"fragment": "Cl", "formula": "Cl", "covered_by": "CH2CHCH2*, 4 in the cell, or 3.4 a nm²", "face": "CoSi(100)", "about": "Part of a network of reactions for the thermal atomic layer deposition of CoSi on itself. The slab was cut from the crystal at rev-vdW-DF2's lattice (a = 4.419 Å), and is 7.5 Å thick, with its lowest 50% of atoms held and Co and Si outermost. In rev-vdW-DF2 it had the lowest surface energy, by only 1 to 3%, of 29 endings of 6 low-index faces that aren't polar, each in its smallest cell, at chemical potentials midway between those of the film's equilibria with its two neighbouring solids. In rev-vdW-DF2's tests of this slab with Cl, CO and an adatom, a finer k-mesh than the energies' moved an energy of adsorption by up to 0.008 eV (0.5%), a wider cell (where the site was the same) by 0.005 eV (0.3%), and more held layers by 0.01 eV (0.7%), where the percentages are of those energies' mean size. The clean slab has no moment in rev-vdW-DF2, but r²SCAN+rVV10 has a magnetic state that is 20 meV an atom lower, which isn't used.", "method": "Plane-wave PAW DFT in our DFT code. rev-vdW-DF2 made the structures and vibrations, from starts that learned potentials proposed, and r²SCAN+rVV10, optB88-vdW and RPBE are single points on those structures. optB88-vdW is close kin to rev-vdW-DF2, so their agreement shows little. RPBE has no dispersion, so it binds large fragments too weakly, to the slab and to each other. A star marks what is adsorbed. Energies are electronic, with no zero-point energy unless they say so. PET-MAD ran with D3 dispersion. The slab is Co48Si48, with its lowest 48 atoms held, in a cell of 1.17 nm² by 22.5 Å, with a dipole correction. Its k-mesh is 2×2 shifted for structures and 3×3 for energies, which are extrapolated from a Gaussian smearing of 0.2 eV. Each energy had a search for lower electronic states. rev-vdW-DF2's also tested for a magnet, and the other methods have spin only where it found one. In a bond or a structure the slab's atoms are marked (s) and the layer's (l), and z is from the slab's highest atom under the layer alone. Atoms count as bonded within 1.22 times the sum of their covalent radii plus 0.1 Å, and hollows of different stacking aren't told apart. Wavenumbers are with the slab held still, so by the reduced mass the stretch of a bond to one of its atoms is too low, by up to about half where that atom is much the lighter. The layer is held still too, so the stretch of a heavy atom's bond to one of its light atoms can be several times too low. The layer's copies are spectators, and whatever the equation names is added to them. Every structure has that same count, which stay whole on the slab but are arranged anew, and its energy is taken against the layer alone, as its own search arranged it, which needn't be the lowest way. What is added can squeeze the spectators into the rest of a small cell, which can cost more than on a wide face at this coverage. Only a metal atom that is added, bare or in a complex, may bond to spectators, and not if one of its ligands is their like. Any other bond to one counts as another species, and so as another step. Whether such a layer would form, or last at a process's temperature, isn't tested here.", "the_layer_alone_in_rev-vdW-DF2": {"copies_by_their_bonds": {"C to 1 Co (×2); C to 1 Si": 4}}, "known_errors": ["Against 9 binding energies of H, O and small molecules on Ru, Rh and Ir, derived from measurements, the mean absolute error was 0.33 eV (29% of the mean size) in rev-vdW-DF2, 0.49 (43%) in r²SCAN+rVV10, 0.33 (29%) in optB88-vdW and 0.29 (25%) in RPBE. In rev-vdW-DF2, all of them were too strong. RPBE's error is mostly that of NH₃ and two alkanes, which it binds too weakly or not at all. In rev-vdW-DF2, 7 differences between them of over 0.2 eV (0.61 on average) were 25% off, and 100% had the right sign. So rev-vdW-DF2 missed our pass mark (0.2 eV and 25%, with differences under 50% off and 85% right in sign). Trends between faces are barely tested. No measured case had a halogen, a precursor or a large ligand, or was on Mo or a compound.", "That check is of clean faces. Among spectators only two values were checked, water's binding among O on Ru and CO's barrier to burning among O on Rh (with 0.44 of a layer, against the measured 0.5), and the mean absolute error was 0.18 eV (20% of the mean size) in rev-vdW-DF2, 0.33 (37%) in r²SCAN+rVV10, 0.18 (21%) in optB88-vdW and 0.27 (30%) in RPBE. These are too few for a pass.", "A lower arrangement may exist. A fragment that is no step's reactant has seldom had such a start.", "Of 161 random states and tops on covered faces, a search twice as long from another seed found one lower by over 0.1 eV for 29 (18%), by 1.12 eV at most, and only a higher one for 25. It found one for 1 of the 2 that had none.", "In 14 random cases with no spin in the narrower cells, VASP's r²SCAN+rVV10 gave the saddles' heights over their two ends within 0.008 eV of this program's on average (1.0% of their mean size), and 0.04 eV at worst."], "search": "The learned potential PET-MAD relaxed 68 starts, and then 32 changes to the lowest. Some were set aside, as it bonded to a spectator (4 starts). Another learned potential relaxed the lowest again. DFT relaxed 4 of the proposed structures.", "reaction": "Cl(g) → Cl*", "its_energy_eV": {"covered": {"rev-vdW-DF2": -3.41, "r²SCAN+rVV10": -3.5, "optB88-vdW": -3.44, "RPBE": -2.79, "range": "0.71 eV, 22% of their mean size (0.09 eV without RPBE)", "signs": "agree"}, "clean": {"rev-vdW-DF2": -3.45, "r²SCAN+rVV10": -3.55, "optB88-vdW": -3.41, "RPBE": -3.01}}, "rise_from_the_clean_face_eV": {"rev-vdW-DF2": 0.04, "r²SCAN+rVV10": 0.05, "optB88-vdW": -0.03, "RPBE": 0.22, "range": "0.25 eV, of values near zero (0.08 eV without RPBE)", "signs": "too near zero to tell"}, "in_rev-vdW-DF2": {"bonded": "Cl to 1 Co", "bonded_on_the_clean_face": "Cl to 1 Co and 1 Si", "bonds_to_the_slab_Å": {"Cl1–Co(s)": [2.24]}, "bader_charge_e": -0.57, "work_function_eV": {"the_layer_alone": 4.07, "with_it": 4.46}, "wavenumbers_cm-1": "82 147 241", "to_the_nearest_spectators_Å": ["Cl1–H(l) 2.49", "Cl1–H(l) 2.53", "Cl1–H(l) 2.73"], "structure_Å": "Cl1 0.00 0.00 2.02; Co(s) -0.08 -0.47 -0.17; H(l) 1.22 -2.13 2.42; H(l) -1.94 1.62 2.17; H(l) 2.72 0.11 2.07"}, "run_times": ["a search for a fragment's layers with the learned potential PET-MAD (176 atoms): 5,891 s on 16 vCPUs (AMD EPYC).", "anneals by molecular dynamics, and relaxations with a learned potential, and not DFT (128 atoms): 136 s on one shared H100.", "relaxations with a learned potential, and not DFT, 2 runs (128 to 129 atoms): 1 to 2 s each on one shared H100.", "rev-vdW-DF2 relaxation of a slab in our DFT code, 9 runs (128 to 129 atoms): 94 to 330 s each on 16 vCPUs (AMD EPYC, Intel Xeon).", "rev-vdW-DF2 single point on a slab in our DFT code, with a search for lower electronic states, 4 runs (128 to 129 atoms): 35 to 891 s each on 16 vCPUs (AMD EPYC).", "a search for a fragment's poses with the learned potential PET-MAD (97 atoms): 96 s on 16 vCPUs (AMD EPYC).", "a search for a fragment's poses among spectators with the learned potential PET-MAD (129 atoms): 409 s on 16 vCPUs (AMD EPYC).", "r²SCAN+rVV10 single point on a slab in our DFT code, with a search for lower electronic states, 2 runs (128 to 129 atoms): 174 to 389 s each on 16 vCPUs (AMD EPYC, Intel Xeon).", "optB88-vdW single point on a slab in our DFT code, with a search for lower electronic states, 2 runs (128 to 129 atoms): 109 to 116 s each on 16 vCPUs (AMD EPYC, Intel Xeon).", "RPBE single point on a slab in our DFT code, with a search for lower electronic states, 2 runs (128 to 129 atoms): 41 to 43 s each on 16 vCPUs (AMD EPYC).", "rev-vdW-DF2 force constants of an adsorbate by finite differences in our DFT code (129 atoms): 317 s on 16 vCPUs (Intel Xeon)."]}